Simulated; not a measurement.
{"formula": "UNpO4", "space_group": "R-3m", "property": "band gap", "method": {"name": "HSE06, without phonons or spin–orbit coupling", "program": "dft", "known_error": "In our tests on four magnetic dioxides of actinides, HSE06 missed the measured gap by 0.3 eV on average."}, "notes": ["Spin–orbit coupling, which is left out, splits a partly filled f shell, and may change this gap markedly.", "Coordinates of k are in the reciprocal axes of the conventional cell.", "The remaining notes are on the crystal's structure and ground state.", "A partly filled 5f shell has several states in r²SCAN, and a calculation can end in one that is up to 0.1 eV per atom above the lowest, with another gap and another ranking of the magnetic orders.", "The ground state's moments on uranium and neptunium are the spins alone, without the orbital moments that spin–orbit coupling brings. The real moments on uranium and neptunium, and their order, may be quite different, or they may vanish.", "An order of f orbitals can distort a crystal far more here than it really does.", "r²SCAN puts the filled 5f levels of neptunium too high and the empty ones too low, so the real gap may be much wider than r²SCAN's, as it was by 1.5 to 2 eV in our tests of three dioxides.", "r²SCAN+U can choose the wrong magnetic order, or give one to a crystal that really has none."], "caution": "Some of these results are doubtful; see the notes after them.", "structure": {"cell": {"a": 3.844, "c": 19.013}, "sites": [["U", "3a", 0, 0, 0], ["Np", "3b", 0, 0, 0.5], ["O", "6c", 0, 0, 0.1254], ["O", "6c", 0, 0, 0.3752]], "relaxed_in": "r²SCAN+U (U = 1 eV on uranium)", "starting_structure": "a calculated one from the Alexandria database"}, "values": {"band_gap_eV": 1.89, "gap_type": "direct", "valence_top_at": "zone-boundary point k = (0, 0.5, 1)", "conduction_bottom_at": "zone-boundary point k = (0, 0.5, 1)", "least_direct_gap_eV": 1.89, "band_gap_with_spin_orbit_eV": null, "sizes_of_the_largest_moments_within_atomic_spheres_μB": {"Np": 2.71, "U": 1.72}}, "ground_state": {"method": "r²SCAN+U", "program": "dft", "energy_above_hull_meV_per_atom": 7, "band_gap_eV": 0.66, "band_gap_with_spin_orbit_eV": 0.67, "magnetic_order": "ferromagnetic"}, "notes_on_the_results": {"notes": ["Both edges belong to the majority spin.", "HSE06's state is the lower of two that were found with the d or f orbitals filled differently, by 14 meV per atom.", "HSE06 with spin–orbit coupling isn't set up here for magnets. The change that the coupling makes in r²SCAN+U would leave a gap of 1.90 eV, but what it does to this partly filled shell there needn't hold in HSE06.", "The remaining notes are on the crystal's structure and ground state.", "An order of the f orbitals strains the crystal by up to 1.2% and shifts atoms by up to 0.02 Å, which is averaged out in the structure that is given."]}, "run_times": {"this_property": ["HSE06 single point with band energies, 2 runs (6 atoms, 100 k-points, bands at 5 k-points, spin-polarised): 2.3 to 14 min each on 16 vCPUs.", "PBEsol+U single point, 2 runs (6 atoms, 32 k-points, spin-polarised): 9 to 45 s each on 4 vCPUs (Intel Xeon).", "PBEsol+U search for the lowest filling of the orbitals (6 atoms, 32 k-points, spin-polarised, light settings): 99 s on 4 vCPUs (Intel Xeon).", "Together these used 4.6 vCPU-hours."]}}